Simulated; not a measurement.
{"formula": "Y4CoAu3", "space_group": "P4/mmm", "property": "optical response and colour of a metal", "method": {"name": "r²SCAN", "program": "dft", "known_error": "In our tests on 21 metals, its reflectance near 633 nm missed the measured one by 4 percentage points in the median, but by 19 to 28 in copper, TiN and AuAl₂, and in an earlier test by 38 in VN."}, "notes": ["The spectrum is that of independent particles, without local fields or spin–orbit coupling. The free electrons' damping isn't calculated, but taken as 0.1 eV. The transitions between bands are smeared by 0.1 eV, and their lifetimes, which would smooth peaks and dips, are left out.", "A reflectance is a flat surface's at normal incidence, and the colour is that of its mirror reflection in daylight. They and ε are means over polarisations. The film is free-standing and has that mean ε, and the sunlight is AM1.5G. The sphere is far smaller than the wavelength, and a value for a range is a mean over photon energy. The dip is the lowest clear local minimum from 390 to 750 nm, and its place is only rough.", "r²SCAN puts the filled d bands of Au too high, so any transitions from them begin too low, in a true metal by some tenths of an eV. These are the figures of the magnetic order that is given, and can change much with that order. The plasma energy and colour can be far off if the moments are false.", "The lowest plasmon is taken as the first energy at which ε₁ rises through zero with an ε₂ under 2, or under 5 if that zero is sharp. The strongest peak of energy loss can lie far higher. Over 8 eV ε₁ often grazes zero, so the plasmon can be many eV wide, and another zero could have counted. Its energy hasn't been tested against measurement.", "The remaining notes are on the crystal's structure and ground state.", "r²SCAN puts the magnetic metals Cr, Fe and Co too low in energy beside many of their compounds, so one that has been made can seem unstable, most of all where that element is among its competing phases.", "r²SCAN can give a metal moments that are too large, or that the real one lacks, and can choose the wrong order."], "structure": {"cell": {"a": 3.541, "c": 14.195}, "sites": [["Y", "2g", 0, 0, 0.1163], ["Y", "2g", 0, 0, 0.372], ["Co", "1c", 0.5, 0.5, 0], ["Au", "1d", 0.5, 0.5, 0.5], ["Au", "2h", 0.5, 0.5, 0.2434]], "relaxed_in": "r²SCAN", "starting_structure": "a calculated one from the Alexandria database"}, "values": {"unscreened_plasma_energy_of_free_electrons_eV": 4.72, "least_unscreened_plasma_energy_over_polarisations_eV": 4.06, "polarisation_of_plasmon_and_onset": "across c", "lowest_plasmon_eV": 12.3, "interband_onset_eV": null, "reflectance_percent": {"450 nm": 36, "550 nm": 38, "633 nm": 45, "650 nm": 47}, "permittivity_at_633_nm": {"ε1": -2.0, "ε2": 8.0}, "dip_in_reflectance": {"wavelength_nm": 480, "reflectance_percent": 34}, "interband_ε2": {"0.5 eV": 52, "0.75 eV": 44, "1 eV": 25, "1.25 eV": 14, "1.5 eV": 11, "2 eV": 7.6, "3 eV": 8.9, "5 eV": 7.9}, "plasmonic_quality_−ε1/ε2_at_633_nm": 0.25, "colour_CIELAB": {"L*": 68, "a*": 5, "b*": 4, "C*": 6}, "sunlight_absorbed_by_an_opaque_piece_percent": 42, "daylight_through_a_10_nm_film_percent": 47, "width_of_hyperbolic_range_eV": 0.0, "absorption_of_a_small_sphere_in_water_um2_per_um3": {"400 to 700 nm": 24, "700 to 1350 nm": 8.4}, "mean_interband_ε2_from_800_to_2500_nm": 27}, "ground_state": {"method": "r²SCAN", "program": "dft", "energy_above_hull_meV_per_atom": 46, "magnetic_order": "ferromagnetic"}, "notes_on_the_results": {"notes": ["The free electrons' plasma energy is 4.72 eV (5.0 across c and 4.1 along c). The plasmon is given for light polarised across c, where the crystal conducts best. That polarisation's ε₁ first rises through zero at 2.19 eV, but with an ε₂ of 7.9 that is too damped to count as a plasmon. The lowest zero that is sharp, or has little loss, is the plasmon at 12.30 eV.", "For light polarised across c, the ε₂ of the transitions between bands is already over 1 at 0.3 eV, the lowest energy that is looked at, so no onset is given. A clear window, in which it stays under 1 just above the plasmon, is looked for only where the plasmon lies under 5 eV.", "The absorption of a small sphere of it in water has no strong, clear peak between 0.5 and 5 eV, but rises to 58 μm² per μm³ by 5 eV. The sphere's plasmon needs ε₁ near −3.5 and a small ε₂.", "From 2.23 eV to 2.49 eV, ε₁ is negative for one polarisation and positive for another, and that is the widest of several such stretches. But to count as hyperbolic it has to be larger in size than ε₂ in both, and no such range is 0.05 eV wide. Within that stretch it comes nearest at 2.36 eV, where ε is 1.7 + 7.5i across c and −0.87 + 8.5i along c."]}, "run_times": {"this_property": ["r²SCAN single point with independent-particle optics (8 atoms, 784 k-points, 196-point k-mesh for the optics, 139 bands, k·p interpolation between the k-points, spin-polarised): 59 s on 16 vCPUs (AMD EPYC)."]}}